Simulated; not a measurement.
{"formula": "Zr3Au2Al", "space_group": "Fd-3m", "property": "surface energy and work function", "of": {"face": "(1 1 0)", "terminations": ["half a plane of Au, with 2 Zr at 0.20 Å beneath it as cut", "half a plane of Au, with Zr2Au2Al at 1.53 Å beneath it as cut"]}, "method": {"name": "r²SCAN on a slab", "program": "dft", "known_error": "In our r²SCAN tests, work functions were 0.2 eV too low on average and up to 0.7 (37 faces of 16 crystals), and five elements' mean surface energies within 21% of measurement; compounds' are untested."}, "notes": ["The surface stress is rough: in our test on one face of a metal, it went from 0.8 to 1.9 N/m with the mesh and the thickness.", "The cut leaves half of one plane on each side, and a face that ends in a whole plane can have very different values.", "The cut breaks 18.5 Zr–Zr (3.22 to 3.46 Å), 14.8 Zr–Au (2.87 to 3.06 Å), 6.5 Au–Al (2.71 Å), 5.6 Zr–Al (3.09 Å) and 2.8 Au–Au (3.06 Å) bonds per nm², for the two new faces together.", "The slab's two sides differ, so its energy and stress are their means, and any pair of numbers is in the order of the terminations.", "The slab is bare and stoichiometric. A learned potential (PET-OMat) chose its cut and starting positions, from which r²SCAN relaxed it, with its middle held. A reconstruction may have been missed, and no other thickness was tried.", "The values leave out spin–orbit coupling."], "values": {"mean_surface_energy_J_per_m2": 1.83, "work_function_eV": [3.57, 4.06], "mean_tensile_surface_stress_averaged_over_directions_N_per_m": 2.0, "outer_atoms_move_out_from_slab_middle_A": [{"Au": -0.2}, {"Au": -0.23}]}, "structure": {"origin_choice": 2, "cell": {"a": 12.363}, "sites": [["Zr", "48f", 0.4271, 0.125, 0.125], ["Au", "32e", 0.2126, 0.2126, 0.2126], ["Al", "16c", 0, 0, 0]], "relaxed_in": "r²SCAN", "starting_structure": "a calculated one from the Materials Project", "slab": {"atoms": 72, "thickness_A": 13.1, "surface_cell": {"a": 8.74, "b": 12.36, "gamma": 90.0}}}, "ground_state": {"method": "r²SCAN", "program": "dft", "energy_above_hull_meV_per_atom": 70, "magnetic_order": "none"}, "notes_on_the_results": {"notes": ["Another cut of this face gives 1.73 J/m², as the mean of its two sides."]}, "run_times": {"this_property": ["The learned potential PET-OMat, first guess at the structure, which DFT may not use (24 atoms): 8 s on 4 vCPUs (Intel Xeon).", "The learned potential PET-OMat, screening and relaxations of candidate slabs, 4 runs: from 70 s (at most 112 atoms, 1 face) to 2.2 min (at most 112 atoms, 6 faces) on 16 vCPUs, summing to 6.5 min.", "r²SCAN relaxation in a fixed cell, 6 runs (cell with vacuum): from 72 s (48 atoms, 25 k-points, 7 steps) to 8.3 min (96 atoms, 15 k-points, 9 steps) on 16 vCPUs (AMD EPYC), summing to 21 min.", "r²SCAN single point, 11 runs: from 43 s (24 atoms, 490 k-points) to 4.5 min (96 atoms, 28 k-points, cell with vacuum) on 16 vCPUs (AMD EPYC), summing to 24 min.", "Together these used 14 vCPU-hours.", "These runs were for 6 cuts of its faces together."]}}